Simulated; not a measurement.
{"series": "Exchange of Cl in MCl3 with H2O, in the gas", "what_changes": "the central atom, M", "about": "These values are gathered from the members' own records, and the series may have further members that aren't given here. A pair of members is compared in the methods that have both. The methods disagree on it if two put it in opposite orders, each by more than any stated margin, and it's otherwise too close to tell if one is within that margin. Signs are counted likewise. A percentage is null where the mean size is within the margin. Agreement between methods doesn't show that they're right.", "quantities": [{"quantity": "the reaction's enthalpy at 298 K, in kJ/mol", "methods_and_checks": ["Single points, in Gaussian bases, on PBE0-D3(BJ) structures, with shared vibrational and spin–orbit terms. CCSD(T) is in a triple-zeta basis, with MP2's correction to quadruple zeta. A member may never have been made. The check that follows covers only the members that are marked as within it. On 30 measured exchange enthalpies (nearly all the mean, per ligand, of replacing all of a centre's halides, methyls or hydrides with HF or water), ωB97M-V is off by a mean of 5 kJ/mol (11%), and passes the marks that were set beforehand."], "members": [{"member": "ScCl3", "ωB97M-V": 22.7, "PBE0-D3(BJ)": 29.3, "r²SCAN-D4": 27.6, "ωB97M(2)": 22.4, "CCSD(T)": 21.8}, {"member": "YCl3", "ωB97M-V": 34.5, "PBE0-D3(BJ)": 40.5, "r²SCAN-D4": 38.1, "ωB97M(2)": 34.6, "CCSD(T)": 35.7}, {"member": "LaCl3", "ωB97M-V": 38.7, "PBE0-D3(BJ)": 44.8, "r²SCAN-D4": 42.3, "ωB97M(2)": 39.2, "CCSD(T)": 41.0}, {"member": "BCl3", "note": "It's within the check.", "ωB97M-V": -58.1, "PBE0-D3(BJ)": -53.4, "r²SCAN-D4": -56.5, "ωB97M(2)": -57.1, "CCSD(T)": -56.9}, {"member": "AlCl3", "ωB97M-V": 15.1, "PBE0-D3(BJ)": 20.0, "r²SCAN-D4": 14.9, "ωB97M(2)": 14.5, "CCSD(T)": 14.1}, {"member": "InCl3", "ωB97M-V": 78.8, "PBE0-D3(BJ)": 82.1, "r²SCAN-D4": 76.3, "ωB97M(2)": 75.7, "CCSD(T)": 76.5}, {"member": "PCl3", "ωB97M-V": -26.3, "PBE0-D3(BJ)": -18.5, "r²SCAN-D4": -21.7, "ωB97M(2)": -27.1, "CCSD(T)": -24.7}, {"member": "AsCl3", "ωB97M-V": 12.6, "PBE0-D3(BJ)": 20.0, "r²SCAN-D4": 15.5, "ωB97M(2)": 10.6, "CCSD(T)": 13.7}, {"member": "BiCl3", "ωB97M-V": 55.0, "PBE0-D3(BJ)": 61.4, "r²SCAN-D4": 55.2, "ωB97M(2)": 51.5, "CCSD(T)": 54.7}], "agreement": {"margin": 4.0, "all methods": {"on_each_member's_sign": {"agree": 9, "disagree": 0}, "on_each_pair's_order": {"agree": 35, "disagree": 0, "too_close_to_tell": 1}}, "PBE0-D3(BJ) against ωB97M-V": {"on_each_member's_sign": {"agree": 9, "disagree": 0}, "on_each_pair's_order": {"agree": 35, "disagree": 0, "too_close_to_tell": 1}, "mean_difference": 5.91, "mean_absolute_difference_as_percent_of_the_mean_size": 15.6, "mean_absolute_difference_in_changes_between_members_as_percent_of_their_mean_size": 3.5}, "r²SCAN-D4 against ωB97M-V": {"on_each_member's_sign": {"agree": 9, "disagree": 0}, "on_each_pair's_order": {"agree": 35, "disagree": 0, "too_close_to_tell": 1}, "mean_difference": 2.08, "mean_absolute_difference_as_percent_of_the_mean_size": 7.1, "mean_absolute_difference_in_changes_between_members_as_percent_of_their_mean_size": 6.1}, "ωB97M(2) against ωB97M-V": {"on_each_member's_sign": {"agree": 9, "disagree": 0}, "on_each_pair's_order": {"agree": 35, "disagree": 0, "too_close_to_tell": 1}, "mean_difference": -0.967, "mean_absolute_difference_as_percent_of_the_mean_size": 3.5, "mean_absolute_difference_in_changes_between_members_as_percent_of_their_mean_size": 3.9}, "CCSD(T) against ωB97M-V": {"on_each_member's_sign": {"agree": 9, "disagree": 0}, "on_each_pair's_order": {"agree": 35, "disagree": 0, "too_close_to_tell": 1}, "mean_difference": 0.322, "mean_absolute_difference_as_percent_of_the_mean_size": 3.5, "mean_absolute_difference_in_changes_between_members_as_percent_of_their_mean_size": 3.7}}}, {"quantity": "the saddle point's enthalpy over the separate reactants at 298 K, in kJ/mol", "methods_and_checks": ["Single points, in Gaussian bases, on PBE0-D3(BJ) structures, with shared vibrational and spin–orbit terms. CCSD(T) is in a triple-zeta basis, with MP2's correction to quadruple zeta. A member may never have been made. The check that follows covers only the members that are marked as within it. A check on 9 measured activation energies (of β-hydride elimination from alkyls of B, Al and Ga, and of the decay of SiH4, Si2H6 and GeH4) missed its marks, as only 5 gave a saddle in PBE0. With ωB97M-V added for such saddles, 9 of the same cases give one, and ωB97M-V is off by a mean of 10 kJ/mol (6.3%), and most on Si2H6, whose saddle lies under its products. Its changes between like molecules are 83% off, and too few are clear for a verdict. Any complex of the two reactants isn't calculated here. Where a Lewis acid meets a base such as NH3 or H2O, the barrier from their complex can be higher by 100 kJ/mol or more."], "members": [{"member": "ScCl3", "note": "PBE0-D3(BJ) gave no saddle here that could be followed down to both sides, so for this barrier the structures and vibrations of the saddle and the reactants are ωB97M-V's. The saddle lies below the separate reactants, which first bind to each other. In enthalpy the saddle lies below the separate products, so parting those takes more than this barrier. ", "ωB97M-V": -28.7, "PBE0-D3(BJ)": -28.0, "r²SCAN-D4": -34.0, "ωB97M(2)": -31.7, "CCSD(T)": -35.9}, {"member": "BCl3", "ωB97M-V": 37.9, "PBE0-D3(BJ)": 29.7, "r²SCAN-D4": 24.7, "ωB97M(2)": 44.1, "CCSD(T)": 45.7}, {"member": "AlCl3", "note": "PBE0-D3(BJ) gave no saddle here that could be followed down to both sides, so for this barrier the structures and vibrations of the saddle and the reactants are ωB97M-V's. The saddle lies below the separate reactants, which first bind to each other. In enthalpy the saddle lies below the separate products, so parting those takes more than this barrier.", "ωB97M-V": -19.0, "PBE0-D3(BJ)": -23.1, "r²SCAN-D4": -30.2, "ωB97M(2)": -16.2, "CCSD(T)": -15.5}, {"member": "PCl3", "ωB97M-V": 177.7, "PBE0-D3(BJ)": 170.0, "r²SCAN-D4": 155.5, "ωB97M(2)": 182.8, "CCSD(T)": 187.2}, {"member": "AsCl3", "ωB97M-V": 61.8, "PBE0-D3(BJ)": 55.0, "r²SCAN-D4": 47.7, "ωB97M(2)": 65.6, "CCSD(T)": 70.6}, {"member": "BiCl3", "note": "In enthalpy the saddle lies below the separate products, so parting those takes more than this barrier.", "ωB97M-V": 36.3, "PBE0-D3(BJ)": 32.0, "r²SCAN-D4": 22.8, "ωB97M(2)": 35.7, "CCSD(T)": 38.8}], "agreement": {"margin": 4.0, "all methods": {"on_each_member's_sign": {"agree": 6, "disagree": 0}, "on_each_pair's_order": {"agree": 13, "disagree": 0, "too_close_to_tell": 2}}, "PBE0-D3(BJ) against ωB97M-V": {"on_each_member's_sign": {"agree": 6, "disagree": 0}, "on_each_pair's_order": {"agree": 14, "disagree": 0, "too_close_to_tell": 1}, "mean_difference": -5.07, "mean_absolute_difference_as_percent_of_the_mean_size": 8.8, "mean_absolute_difference_in_changes_between_members_as_percent_of_their_mean_size": 4.5}, "r²SCAN-D4 against ωB97M-V": {"on_each_member's_sign": {"agree": 6, "disagree": 0}, "on_each_pair's_order": {"agree": 13, "disagree": 0, "too_close_to_tell": 2}, "mean_difference": -13.2, "mean_absolute_difference_as_percent_of_the_mean_size": 22.0, "mean_absolute_difference_in_changes_between_members_as_percent_of_their_mean_size": 7.3}, "ωB97M(2) against ωB97M-V": {"on_each_member's_sign": {"agree": 6, "disagree": 0}, "on_each_pair's_order": {"agree": 14, "disagree": 0, "too_close_to_tell": 1}, "mean_difference": 2.38, "mean_absolute_difference_as_percent_of_the_mean_size": 5.9, "mean_absolute_difference_in_changes_between_members_as_percent_of_their_mean_size": 5.0}, "CCSD(T) against ωB97M-V": {"on_each_member's_sign": {"agree": 6, "disagree": 0}, "on_each_pair's_order": {"agree": 14, "disagree": 0, "too_close_to_tell": 1}, "mean_difference": 4.15, "mean_absolute_difference_as_percent_of_the_mean_size": 10.9, "mean_absolute_difference_in_changes_between_members_as_percent_of_their_mean_size": 8.4}}}]}